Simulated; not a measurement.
{"formula": "Cs3Ag2PuCl8", "space_group": "C2/m", "property": "relaxed structure and formation energy", "method": {"name": "r²SCAN+U (U = 1 eV on Pu)", "program": "dft", "known_error": "On 18 oxides and halides of Np and Pu in our tests, each left out of the fit of its elements' energies, it missed measured formation enthalpies by 0.04 eV per atom on average, but, partly against estimated enthalpies, it put some halides 0.05 to 0.27 too low."}, "notes": ["A learned potential took the relaxation's first steps, and DFT finished it. No distortion of lower symmetry was looked for, except any that an order of spins or orbitals brings, so the crystal may be unstable against one.", "The values with spin–orbit coupling rest on a further run, with no atom moved and the spins started along c. All the others leave it out.", "The hull is built from a list of measured and predicted phases of these elements, in the same method. Most of those were relaxed by a learned potential and then loosely by DFT, which in a few left the potential's cell as it was.", "The energies of the metals with a U, and of O₂, F₂ and Cl₂, each have a shift that is fitted to measured formation enthalpies.", "The density takes Pu's mass number as 244.", "A label such as Cs1 counts that element's sites, in the structure's order.", "The formation energy is relative to bcc Cs, fcc Ag, Pu's fitted energy and Cl₂'s fitted energy.", "Our list of phases has no other structure of this formula, so none was compared.", "The moments on plutonium are the spins alone, without the orbital moment, which opposes the spin and is usually as large or larger. The real moments on plutonium, and their order, may be quite different, or they may vanish. With five 5f electrons plutonium's real moment is about 1 μB at most, and with six it is zero, so a larger spin here doesn't mean a larger real moment.", "Plutonium has no stable isotope, so this crystal is radioactive.", "The formation energy isn't corrected for spin–orbit coupling.", "In our tests on NpO₂ and PuO₂, the gap in r²SCAN+U was 0.9 to 1.4 eV too narrow (against the measured gaps in McCleskey et al., J. Appl. Phys. 113, 013515, 2013).", "With spin–orbit coupling a gap in r²SCAN+U is usually too narrow, so it needn't be nearer the real one than the gap without.", "r²SCAN+U can choose the wrong magnetic order, or give one to a crystal that really has none."], "caution": "Some of these results are doubtful; see the notes after them.", "values": {"formation_energy_eV_per_atom": -1.829, "energy_above_hull_meV_per_atom": 65, "band_gap_eV": 1.92, "gap_is_direct": true, "least_direct_gap_eV": 1.92, "density_g_per_cm3": 3.85, "volume_Å3_per_atom": 35.16, "magnetic_order": "ferromagnetic", "kind_of_order_is_decided_in_this_method": false, "net_moment_μB_per_formula_unit": 5.0, "band_gap_with_spin_orbit_eV": 1.8, "dimensions_of_bonding": 3, "is_polar": false, "nearest_neighbours_Å": {"Ag–Cl": 2.39, "Pu–Cl": 2.7, "Cs–Cl": 3.24}, "neighbours": {"Cs1": "12 Cl at 3.99 to 4.47 Å [CsCl₁₂ icosahedron]", "Cs2": "10 Cl (1 at 3.24 and 9 at 3.66 to 3.77 Å)", "Ag": "4 Cl (1 at 2.39, 1 at 2.62 and 2 at 2.69 Å) [AgCl₄, with angles of 87, 90, 123 and 132°]", "Pu": "6 Cl (4 at 2.70 and 2 at 2.73 Å) [PuCl₆ octahedron]", "Cl1 and Cl3": "1 Ag at 2.62 to 2.69 Å, 1 Pu at 2.70 to 2.73 Å and 4 Cs at 3.66 to 4.09 Å", "Cl2": "1 Ag at 2.39 Å and 4 Cs (1 at 3.24, 2 at 4.29 and 1 at 4.47 Å)"}, "lowest_mixture_of_other_formulas": [{"formula": "Cs3PuCl6", "space_group": "C2/c", "share_of_atoms": 0.714, "formation_energy_eV_per_atom": -2.399, "structure_is_by_analogy": true}, {"formula": "AgCl", "space_group": "Fm-3m", "share_of_atoms": 0.286, "formation_energy_eV_per_atom": -0.63, "structure_is_from": "the Materials Project"}], "energy_above_that_mixture_meV_per_atom": 65}, "structure": {"cell": {"a": 13.025, "b": 7.444, "c": 10.156, "beta": 91.03}, "sites": [["Cs", "2a", 0, 0, 0], ["Cs", "4i", 0.3349, 0, 0.6308], ["Ag", "4i", 0.3244, 0, 0.1843], ["Pu", "2c", 0, 0, 0.5], ["Cl", "4i", 0.1638, 0, 0.336], ["Cl", "4i", 0.34, 0, 0.9499], ["Cl", "8j", 0.0858, 0.25, 0.6602]], "relaxed_in": "r²SCAN+U (U = 1 eV on Pu)", "before_relaxation": {"source": "a calculated one from the Alexandria database", "space_group": "P-3m1", "cell": {"a": 7.593, "c": 10.228}, "sites": [["Cs", "1a", 0, 0, 0], ["Cs", "2d", "1/3", "2/3", 0.3635], ["Ag", "2d", "1/3", "2/3", 0.809], ["Pu", "1b", 0, 0, 0.5], ["Cl", "2d", "1/3", "2/3", 0.0445], ["Cl", "6i", 0.1647, 0.8353, 0.6591]]}}, "notes_on_the_results": {"notes": ["The crystal's relaxation began in space group P-3m1 with 14 atoms in the primitive cell, and didn't keep that symmetry.", "Through its 4 Cl, Ag shares corners with 3 Pu. Through its 6 Cl, Pu shares corners with 6 Ag. That count leaves out Cs.", "The magnetic order is undecided, since the lowest states are too close to rank with confidence. The spins lie 7.4 Å or more apart and hardly couple, so they would be paramagnetic at all but the lowest temperatures.", "Occupations of the f shells' natural orbitals, out of 1 for each spin, with U = 1 eV on Pu: Pu, majority 1.00, 0.99 × 4, 0.08, 0.07 and minority 0.05, 0.04 × 2, 0.02 × 3, 0.00. These 5f orbitals are found without spin–orbit coupling, which would mix them, so the real states are combinations of them.", "The electrons with a U may settle in several states, and this is the lowest that a search found in this cell. The orbitals with a U have less symmetry than the starting structure, and the atoms were free to follow. An order of f orbitals can distort a crystal far more here than it really does.", "The band gap is direct, at the zone-boundary point k = (1, 0, 0). Both edges of the gap belong to the majority spin. Here k is in the reciprocal axes of the conventional cell."]}, "run_times": {"relaxation_and_ground_state": ["The learned potential PET-OMat, first guess at the structure, which DFT may not use (14 atoms): 10 s on 4 vCPUs (AMD EPYC).", "r²SCAN+U single point, 13 runs (spin-polarised): from 28 s (14 atoms, 18 k-points) to 77 s (28 atoms, 8 k-points, light settings) on 4 vCPUs, summing to 12 min.", "r²SCAN+U single point, 4 runs (28 atoms, spin-polarised, light settings): from 16 s (9 k-points) to 1.9 min (12 k-points) on 16 vCPUs (Intel Xeon), summing to 3.0 min.", "r²SCAN+U search for the lowest filling of the orbitals, 3 runs (14 atoms, 9 k-points, spin-polarised, light settings): 42 s to 2.2 min each on 4 vCPUs, summing to 3.7 min.", "r²SCAN+U relaxation, 6 runs (spin-polarised): from 55 s (14 atoms, 18 k-points, 3 steps) to 8.5 min (28 atoms, 54 k-points, 2 steps) on 16 vCPUs (Intel Xeon), summing to 31 min.", "r²SCAN+U single point with band energies, 3 runs (14 atoms, spin-polarised): from 34 s (18 k-points, bands at 14 k-points) to 94 s (108 k-points, bands at 64 k-points) on 16 vCPUs (Intel Xeon), summing to 3.2 min.", "r²SCAN+U+SOC single point with band energies, 2 runs (14 atoms, 18 k-points): 2.5 min (bands at 14 k-points) and 15 min (with a search for the band edges over many further k-points) on 16 vCPUs (Intel Xeon).", "Together these used 16 vCPU-hours."]}}